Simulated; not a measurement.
{"formula": "Ca11Au4Sn9", "space_group": "Cmmm", "property": "orbital make-up of the electronic states", "method": {"name": "r²SCAN, with Löwdin's projections of the states", "program": "our DFT code", "known_error": "In our tests on 61 crystals, our DFT code and VASP agreed within 0.05 eV on a centre and 1 point on a share nine times in ten, but another choice of orbitals often changes a share by 10 to 60% of itself, and typically moves a centre by 0.1 eV, or by 0.3 for an early metal's d and 0.7 for a metal's p."}, "notes": ["Our DFT code projects the states on free atoms' orbitals, made orthogonal by Löwdin's method, and our own script averages over energy, so counts and shares are approximate.", "A shell's centre is the mean energy of the middle 80% of its filled states, over all its element's atoms, and its marks are the means around their 10% and 90% points. Its count includes its share of the bonds, so a formally empty shell has one too.", "Energies are from the Fermi level, and states are counted down to −12 eV, or −17 for Sn 5s and Sn 5p. A shell may have gaps between its marks, so its centre is a mean and needn't be a level. Weight in a distant band can pull a mark far out, and the centre too.", "Densities of states are of both spins, and are converged to about 5%, except beside narrow peaks and in dips. Those at the Fermi level are averaged over about 0.1 eV, so beside a steep edge they take in its tail.", "The rest of the states lies in shells that aren't named, such as most elements' outer s, or in no orbital, as between the atoms. Most metals' empty p shells aren't projected on, so their neighbours' counts and shares take in part of that weight.", "The empty d shell of Ca is projected on for the shares, and not for the counts.", "The d shell of Ca is wide enough to take in part of the neighbours' states, so its weight at the Fermi level can be too high.", "These states are calculated without spin–orbit coupling, which would split Au 5d and Sn 5p."], "structure": {"cell": {"a": 14.692, "b": 22.043, "c": 3.904}, "sites": [["Ca", "2a", 0, 0, 0], ["Ca", "4g", 0.3091, 0, 0], ["Ca", "4i", 0, 0.1596, 0], ["Ca", "4i", 0, 0.3716, 0], ["Ca", "8p", 0.2386, 0.1724, 0], ["Au", "8q", 0.1525, 0.3981, 0.5], ["Sn", "2c", 0.5, 0, 0.5], ["Sn", "8q", 0.1036, 0.2634, 0.5], ["Sn", "8q", 0.1473, 0.0694, 0.5]], "relaxed_in": "r²SCAN", "starting_structure": "a calculated one from the Alexandria database"}, "values": {"filled_shells": {"Au 5d": {"electrons_per_atom": 9.8, "centre_eV": -4.99, "lower_mark_eV": -5.3, "upper_mark_eV": -4.4}, "Sn 5s": {"electrons_per_atom": 1.7, "centre_eV": -7.34, "lower_mark_eV": -8.9, "upper_mark_eV": -3.3}, "Sn 5p": {"electrons_per_atom": 3.5, "centre_eV": -2.26, "lower_mark_eV": -5.1, "upper_mark_eV": -0.6}}, "states_at_the_fermi_level_per_eV_per_atom": 0.37, "mean_states_per_eV_per_atom_in_ranges_from_the_fermi_level": {"−1.5 to 0 eV": 0.41, "−0.3 to 0 eV": 0.38, "0 to 0.3 eV": 0.41, "0 to 1.5 eV": 0.48}, "shares_at_the_fermi_level_percent": {"Sn 5p": 43, "Ca 3d": 34, "Sn 5s": 4, "Au 5d": 2, "the rest": 17}, "states_at_the_fermi_level_per_eV_per_atom_of_its_element": {"Ca 3d": 0.27, "Au 5d": 0.044, "Sn 5s": 0.041, "Sn 5p": 0.42}}, "ground_state": {"method": "r²SCAN", "program": "our DFT code", "energy_above_hull_meV_per_atom": 52, "magnetic_order": "none"}, "notes_on_the_results": {"notes": ["Within 1.5 eV of the Fermi level the density of states, per eV and atom and averaged over about 0.1 eV, is highest (0.72) at the upper end of that range. Within 1.5 eV of the Fermi level it is lowest (0.29) at −0.80 eV."]}, "run_times": {"this_property": ["Our DFT code, r²SCAN single point with density of states, 2 runs (24 atoms, 81 k-points, 612-point k-mesh for the density of states): 56 s to 1.9 min each on 16 vCPUs.", "Of these, the runs added for the analysis of the shells (methods run: r²SCAN) used 30 vCPU-minutes.", "Of these, the runs added for the analysis of the Fermi level (methods run: r²SCAN) used 15 vCPU-minutes.", "A calculation may also rest on runs that weren't added for it."]}}